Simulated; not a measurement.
{"formula": "Cs3PbHg2F9", "space_group": "P-3m1", "property": "relaxed structure and formation energy", "method": {"name": "r²SCAN", "program": "dft", "known_error": "On oxides and halides in our tests, it missed measured formation enthalpies by 0.07 eV per atom and volumes by 1% on average. Its competing phases and elements may have used any of our builds. Put on one zero, their energies agreed within 0.13 meV per atom in nine of ten, but about one magnetic run in fifty ended in another state."}, "notes": ["A learned potential took the relaxation's first steps, and DFT finished it. No distortion of lower symmetry was looked for, except any that an order of spins or orbitals brings, so the crystal may be unstable against one.", "The values with spin–orbit coupling rest on a further run, with no atom moved. All the others leave it out. In our tests on four compounds of Pb, formation energies lay 0.12 eV per atom below measured enthalpies on average without the coupling, and 0.03 below with it.", "The hull is built from a list of measured and predicted phases of these elements, in the same method. Most of those were relaxed by a learned potential and then loosely by DFT, which in a few left the potential's cell as it was.", "Without spin–orbit coupling, which lowers free atoms of Tl, Pb, Bi and Po, the cohesive energy is too high.", "A label such as Cs1 counts that element's sites, in the structure's order.", "The formation energy is relative to bcc Cs, fcc Pb, solid Hg and F₂ molecules.", "Our list of phases has no other structure of this formula, so none was compared."], "caution": "Some of these results are doubtful; see the notes after them.", "structure": {"cell": {"a": 6.591, "c": 8.09}, "sites": [["Cs", "1a", 0, 0, 0], ["Cs", "2d", "1/3", "2/3", 0.3244], ["Pb", "1b", 0, 0, 0.5], ["Hg", "2d", "1/3", "2/3", 0.839], ["F", "3e", 0.5, 0, 0], ["F", "6i", 0.1703, 0.8297, 0.6737]], "relaxed_in": "r²SCAN", "before_relaxation": {"source": "a calculated one from the Alexandria database", "space_group": "P-3m1", "cell": {"a": 6.701, "c": 8.223}, "sites": [["Cs", "1a", 0, 0, 0], ["Cs", "2d", "1/3", "2/3", 0.3226], ["Pb", "1b", 0, 0, 0.5], ["Hg", "2d", "1/3", "2/3", 0.8373], ["F", "3e", 0.5, 0, 0], ["F", "6i", 0.1693, 0.8307, 0.6726]]}}, "values": {"formation_energy_eV_per_atom": -2.373, "energy_above_hull_meV_per_atom": 0, "cohesive_energy_eV_per_atom": 3.29, "band_gap_eV": 1.74, "gap_is_direct": false, "least_direct_gap_eV": 2.8, "density_g_per_cm3": 6.43, "volume_Å3_per_atom": 20.29, "magnetic_order": "none", "formation_energy_with_spin_orbit_eV_per_atom": -2.341, "band_gap_with_spin_orbit_eV": 1.66, "least_direct_gap_with_spin_orbit_eV": 2.65, "dimensions_of_bonding": 3, "is_polar": false, "nearest_neighbours_Å": {"Hg–F": 2.29, "Pb–F": 2.4, "Cs–F": 3.24}, "neighbours": {"Cs1": "12 F (6 at 3.28 and 6 at 3.30 Å) [CsF₁₂ cuboctahedron]", "Cs2": "12 F (3 at 3.24, 6 at 3.30 and 3 at 3.38 Å) [CsF₁₂ cuboctahedron]", "Pb": "6 F at 2.40 Å [PbF₆ octahedron]", "Hg": "6 F (3 at 2.29 and 3 at 2.31 Å) [HgF₆ octahedron]", "F1": "2 Hg at 2.31 Å (180° apart) and 4 Cs (2 at 3.24 and 2 at 3.30 Å)", "F2": "1 Hg at 2.29 Å, 1 Pb at 2.40 Å (Hg–F–Pb 180°) and 4 Cs (1 at 3.28, 2 at 3.30 and 1 at 3.38 Å)"}, "shortest_distances_of_other_pairs_Å": {"Cs–Hg": 3.93}, "lowest_mixture_of_other_formulas": [{"formula": "CsHgF3", "space_group": "Pm-3m", "share_of_atoms": 0.667, "formation_energy_eV_per_atom": -2.203, "structure_is_from": "the Materials Project"}, {"formula": "CsPbF3", "space_group": "Pnma", "share_of_atoms": 0.333, "formation_energy_eV_per_atom": -2.709, "structure_is_by_analogy": true}], "energy_above_that_mixture_meV_per_atom": -1}, "notes_on_the_results": {"notes": ["Through its 6 F, Pb shares corners with 6 Hg. Through its 6 F, Hg shares corners with 3 Pb and 3 Hg (Hg–F–Hg 180°). That count leaves out Cs.", "The CsPbF₃ in the mixture lies 12 meV per atom below a measured form, which is in space group Pm-3m (COD 1525673).", "The relaxed crystal is itself among the listed phases, one from Alexandria.", "No moments survive from a start with parallel spins.", "The band gap is indirect, from H to A. The least direct gap lies at A.", "Spin–orbit coupling narrows the gap in r²SCAN little, if at all. In our tests on such compounds of Pb, Bi or Po, that gap was typically 20 to 30% narrower than HSE06's, which may itself be too wide."]}, "run_times": {"relaxation_and_ground_state": ["The learned potential PET-MAD, first guess at the structure, which DFT may not use (15 atoms): 12 s on 4 vCPUs (AMD EPYC).", "r²SCAN single point, 3 runs (15 atoms): from 11 s (18 k-points) to 28 s (144 k-points) on 4 vCPUs (Intel Xeon), summing to 53 s.", "r²SCAN relaxation (15 atoms, 36 k-points, 5 steps): 18 s on 4 vCPUs (Intel Xeon).", "r²SCAN single point with band energies (15 atoms, 36 k-points, bands at 47 k-points): 11 s on 16 vCPUs (Intel Xeon).", "r²SCAN single point with band energies, 2 runs (15 atoms, 36 k-points): 19 s (bands at 24 k-points) and 20 s (bands at 15 k-points) on 4 vCPUs (Intel Xeon).", "r²SCAN+SOC single point with band energies (15 atoms, 18 k-points, bands at 9 k-points): 9 s on 16 vCPUs (Intel Xeon).", "Together these used 13 vCPU-minutes."]}}